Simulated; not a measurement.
{"formula": "Y4AuPTe2", "space_group": "P2/m", "property": "orbital make-up of the electronic states", "method": {"name": "r²SCAN+rVV10, with Löwdin's projections of the states", "program": "our DFT code", "known_error": "In our tests on 61 crystals, our DFT code and VASP agreed within 0.05 eV on a centre and 1 point on a share nine times in ten, but another choice of orbitals often changes a share by 10 to 60% of itself, and typically moves a centre by 0.1 eV, or by 0.3 for an early metal's d and 0.7 for a metal's p."}, "notes": ["Our DFT code projects the states on free atoms' orbitals, made orthogonal by Löwdin's method, and our own script averages over energy, so counts and shares are approximate.", "A shell's centre is the mean energy of the middle 80% of its filled states, over all its element's atoms, and its marks are the means around their 10% and 90% points. Its count includes its share of the bonds, so a formally empty shell has one too.", "Energies are from the Fermi level, and states are counted down to −12 eV, or −17 for Y 4d, P 3p, Te 5s and Te 5p. A shell may have gaps between its marks, so its centre is a mean and needn't be a level. Weight in a distant band can pull a mark far out, and the centre too.", "Densities of states are of both spins, and are converged to about 5%, except beside narrow peaks and in dips. Those at the Fermi level are averaged over about 0.1 eV, so beside a steep edge they take in its tail.", "The rest of the states lies in shells that aren't named, such as most elements' outer s, or in no orbital, as between the atoms. Most metals' empty p shells aren't projected on, so their neighbours' counts and shares take in part of that weight.", "The d shell of Y is wide enough to take in part of the neighbours' states, so its weight in the filled states and at the Fermi level can be too high.", "These states are calculated without spin–orbit coupling, which would split Au 5d and Te 5p."], "structure": {"cell": {"a": 7.376, "b": 4.123, "c": 7.39, "beta": 108.48}, "sites": [["Y", "2m", 0.2174, 0, 0.7306], ["Y", "2n", 0.2202, 0.5, 0.2466], ["Au", "1a", 0, 0, 0], ["P", "1f", 0, 0.5, 0.5], ["Te", "1e", 0.5, 0.5, 0], ["Te", "1g", 0.5, 0, 0.5]], "relaxed_in": "r²SCAN+rVV10", "starting_structure": "a calculated one from the Alexandria database"}, "values": {"filled_shells": {"Y 4d": {"electrons_per_atom": 2.1, "centre_eV": null, "lower_mark_eV": null, "upper_mark_eV": -0.2}, "Au 5d": {"electrons_per_atom": 9.5, "centre_eV": -5.31, "lower_mark_eV": -5.5, "upper_mark_eV": -4.8}, "P 3p": {"electrons_per_atom": 4.0, "centre_eV": -3.09, "lower_mark_eV": -4.4, "upper_mark_eV": -2.5}, "Te 5s": {"electrons_per_atom": 1.6, "centre_eV": -12.26, "lower_mark_eV": -12.7, "upper_mark_eV": -11.4}, "Te 5p": {"electrons_per_atom": 4.6, "centre_eV": -3.85, "lower_mark_eV": -5.3, "upper_mark_eV": -2.7}}, "states_at_the_fermi_level_per_eV_per_atom": 0.6, "mean_states_per_eV_per_atom_in_ranges_from_the_fermi_level": {"−1.5 to 0 eV": 0.33, "−0.3 to 0 eV": 0.56, "0 to 0.3 eV": 0.55, "0 to 1.5 eV": 0.49}, "shares_at_the_fermi_level_percent": {"Y 4d": 75, "Te 5p": 5, "P 3p": 2, "Au 5d": 1, "the rest": 17}, "states_at_the_fermi_level_per_eV_per_atom_of_its_element": {"Y 4d": 0.89, "Au 5d": 0.056, "P 3p": 0.08, "Te 5s": 0.008, "Te 5p": 0.11}}, "ground_state": {"method": "r²SCAN+rVV10", "program": "our DFT code", "energy_above_hull_meV_per_atom": 73, "magnetic_order": "none"}, "notes_on_the_results": {"notes": ["Part of Y 4d lies far down, among the s bands, which pull its lower mark down to −7.7 eV, and can pull its centre too, which comes out at −2.82 eV, so neither is given as a value.", "Within 1.5 eV of the Fermi level the density of states, per eV and atom and averaged over about 0.1 eV, is highest (0.74) at −0.45 eV. It stays above half of that from −0.72 to +0.47 eV. Unaveraged, it is under 0.002, as in a gap or a very light band, from about −1.67 to −1.27 eV."]}, "run_times": {"this_property": ["Our DFT code, r²SCAN+rVV10 single point with density of states (8 atoms, 225 k-points, 1,600-point k-mesh for the density of states): 60 s on 16 vCPUs (Intel Xeon)."]}}